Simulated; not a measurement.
{"material": "amorphous SiO₂/largely crystalline HfO₂ with an oxide layer of 75% Lu and 25% Sr", "family": "dipole layers between amorphous silica and largely crystalline hafnia", "design": {"dopant": "Lu", "codopant": "Sr", "share": 25}, "added_cations_1e14_per_cm2": {"Lu": 5.44, "Sr": 1.81}, "method": "Learned potentials made this structure. NEP89 quenched the two films, and PET-MAD relaxed them, and then, with every mass set to 25 u, melted the middle of the stack at 5000 K, held it at 3200 K for 4.5 ps, cooled it to 1400 K in 9 ps and then to 100 K, and relaxed it. r²SCAN at 500 eV (PAW, Γ point, dipole correction) then relaxed it for up to 12 steps, towards 0.12 eV/Å. Atoms tagged 0 stayed where the potentials put them, and those tagged 2 moved as one body. The undoped stacks' and crystalline oxides' values were calculated beforehand in the DFT code, with the same PAW files. A threshold shift is the vacuum step of a blank, which is the same stack with a layer of HfO₂, less this stack's.", "check_against_measurements": "This method missed its check: for six elements, differences between mean shifts were 0.32 V off, where 0.25 was allowed and predicting no change gives 0.44. That supports a large change's direction, and not its size. The other quantities are unchecked. No measured shift was compared for Lu. Measured with Sr alone, in other stacks: the most negative of five caps of unknown dose (Kirsch et al., Applied Physics Letters, 2008), whose shifts were 0.25 to 0.6 V in size (Sivasubramani et al., VLSI Symposium 2007).", "limits": "There is no silicon channel, gate metal or fixed charge, and the layer was put at the interface by hand. The potentials have no explicit long-range electrostatics. PET-MAD's energies favour large dipoles more than r²SCAN's do, so it probably exaggerates differences between layers. The slab's free faces can set its gap. The melt's height is fixed by an assumed volume for each oxide, which the added thickness mostly repeats.", "note": "This is one small glass. Its step scatters from glass to glass by 0.6 to 1.2 V, depending on the layer, so only the mean of many is a prediction. A state's shares are as the DFT code divides it among the atoms, and another division would give other shares.", "zero_of_the_shifts": "The blank only adds HfO₂ to HfO₂, which should shift nothing, yet its vacuum step lies 0.26 ± 0.05 V from that of the stack with no layer, for an unknown cause. So the zero of these shifts is unsure by about that much, and those from the blank were mostly more negative than the measured ones.", "threshold_shift_of_all_cells_V": {"mean": -0.418, "standard_error": 0.079, "cells": 126, "mean_from_the_stack_with_no_layer": -0.154}, "r2SCAN": {"vacuum_step_hafnia_less_silica_eV": -2.431, "slab_gap_eV": 3.58, "highest_filled_state_shares": {"O": 0.89, "Si": 0.04, "Hf": 0.0, "Lu": 0.07, "Sr": 0.0}, "lowest_empty_state_shares": {"O": 0.39, "Si": 0.0, "Hf": 0.61, "Lu": 0.0, "Sr": 0.0}, "threshold_shift_V": 1.884, "largest_force_left_eV_per_angstrom": 0.187, "dopants": {"Lu": {"effective_coordination_number": 5.37, "oxygen_bond_angstrom": 2.194, "share_of_its_oxygens_on_Si": 0.42, "share_of_its_oxygens_on_Hf": 0.58}, "Sr": {"effective_coordination_number": 5.01, "oxygen_bond_angstrom": 2.571, "share_of_its_oxygens_on_Si": 0.8, "share_of_its_oxygens_on_Hf": 0.3}}, "Si_O_Si_bridges": 42, "oxygens_on_one_Si": 12, "O_O_bonds": 0}, "structure_from_the_learned_potentials": {"cell_angstrom": [10.5, 10.5, 29.0], "elements": "O O Si Si O O O O O Si O O O Si Si Si O O Si O Si O O Si O Si O Si O O O O O O O Si Si O Si O Si Si Si O O O Si Si O Si O O O O Si O O Si O O O O O O Si O O O O O Si O Hf O O O O Hf Hf Hf O O O O O Hf O Hf O Hf O O O O Hf Hf O O Hf O O O Hf Hf Hf O O O O Hf O O Hf O O Hf Hf O O O O O O O O Hf O Hf O O O O Hf O O O Hf Hf O Hf O O Hf O O O O Lu O O O Lu Sr Lu Sr Lu Lu O O O O Lu O", "tags": "0101110001010011111010110011101101100000001000010100000110111011010100112212122211112121211122221212111212221122211211221221111211121221222112121111111111111111111", "positions_angstrom": [[4.548, 9.423, 6.255], [9.852, 3.538, 9.285], [1.286, 8.733, 8.864], [0.517, 2.508, 9.771], [9.504, 3.518, 16.029], [4.007, 9.586, 11.673], [8.358, 1.677, 8.426], [8.595, 7.397, 7.719], [8.01, 4.345, 7.531], [4.494, 5.447, 10.073], [7.079, 8.586, 5.766], [10.447, 1.42, 10.803], [4.397, 6.359, 8.642], [4.321, 5.8, 7.146], [5.455, 10.056, 12.424], [0.048, 0.754, 12.287], [8.838, 8.562, 10.192], [4.872, 2.826, 14.364], [8.128, 7.056, 14.223], [0.946, 1.65, 8.408], [9.288, 7.25, 9.243], [2.76, 8.645, 8.177], [5.902, 1.424, 9.657], [3.618, 3.914, 14.25], [8.089, 6.135, 5.54], [7.242, 4.876, 6.186], [5.462, 1.156, 12.533], [4.451, 2.193, 9.699], [5.321, 9.232, 13.811], [6.336, 0.711, 5.284], [5.592, 6.096, 11.068], [3.074, 5.618, 10.896], [6.229, 2.314, 7.323], [6.617, 1.805, 18.23], [9.443, 10.008, 12.296], [0.662, 1.818, 6.797], [0.393, 9.435, 6.19], [3.767, 2.085, 8.258], [6.037, 2.273, 5.725], [2.039, 2.406, 6.221], [8.977, 3.139, 7.995], [6.831, 1.205, 8.324], [2.688, 10.467, 11.17], [0.237, 0.528, 5.891], [6.647, 10.227, 7.703], [4.456, 2.57, 5.585], [3.451, 2.866, 6.84], [8.307, 9.033, 11.659], [1.895, 8.942, 5.748], [2.063, 4.536, 11.693], [9.952, 2.892, 6.712], [6.951, 3.549, 5.214], [3.434, 4.455, 7.122], [9.718, 8.455, 5.596], [8.378, 7.651, 6.132], [1.099, 5.429, 12.568], [1.575, 3.485, 10.534], [3.227, 8.516, 6.603], [1.641, 0.261, 12.387], [8.019, 7.77, 12.706], [3.381, 1.328, 10.595], [3.613, 6.975, 6.276], [4.314, 5.386, 14.362], [4.673, 3.804, 9.945], [6.135, 9.835, 6.205], [8.297, 5.536, 13.741], [0.512, 7.299, 9.041], [6.797, 9.661, 11.567], [0.296, 9.447, 7.803], [5.799, 5.492, 6.58], [6.169, 2.418, 13.298], [1.725, 9.55, 10.206], [1.518, 0.167, 22.256], [5.353, 8.921, 21.777], [9.312, 7.19, 20.016], [0.15, 0.171, 23.729], [9.35, 8.715, 17.892], [9.355, 1.917, 23.357], [1.517, 7.167, 22.255], [9.355, 8.916, 23.359], [6.548, 7.177, 20.181], [7.255, 0.098, 16.339], [6.626, 8.82, 18.171], [1.315, 7.178, 20.069], [5.398, 7.17, 23.735], [7.998, 7.197, 18.574], [8.21, 0.167, 23.785], [5.235, 5.573, 19.564], [2.63, 1.917, 21.973], [0.044, 5.398, 19.592], [1.296, 3.66, 20.048], [3.968, 5.177, 17.993], [0.151, 7.17, 23.73], [8.21, 3.668, 23.784], [4.102, 8.916, 23.36], [6.767, 7.167, 22.261], [2.637, 3.727, 15.536], [0.103, 5.423, 21.772], [0.124, 8.616, 16.258], [7.878, 1.918, 21.973], [1.628, 8.998, 18.003], [9.356, 0.08, 19.739], [8.338, 3.736, 17.558], [1.518, 3.667, 22.256], [5.29, 8.892, 19.729], [8.209, 7.166, 23.786], [5.398, 0.169, 23.734], [7.879, 5.418, 21.972], [4.064, 10.49, 19.624], [5.286, 1.838, 19.682], [7.881, 8.917, 21.973], [5.399, 3.669, 23.736], [4.102, 5.417, 23.362], [9.447, 7.565, 15.017], [6.597, 3.769, 16.493], [4.103, 1.916, 23.362], [2.744, 0.354, 18.155], [9.107, 1.71, 17.796], [0.103, 8.922, 21.773], [5.352, 5.422, 21.778], [1.332, 5.494, 18.006], [0.15, 3.669, 23.728], [2.957, 3.668, 23.784], [4.034, 7.382, 19.406], [1.305, 1.764, 17.974], [7.854, 0.166, 18.322], [4.197, 0.084, 16.728], [6.767, 0.166, 22.262], [5.967, 3.725, 20.072], [6.579, 5.794, 18.117], [6.586, 0.139, 20.118], [2.958, 0.167, 23.784], [2.686, 7.041, 17.731], [0.103, 1.922, 21.771], [2.631, 8.918, 21.969], [1.367, 0.157, 20.078], [9.354, 5.417, 23.358], [6.766, 3.668, 22.261], [5.351, 1.923, 21.778], [10.46, 1.891, 19.524], [4.34, 7.472, 16.624], [2.957, 7.167, 23.783], [0.179, 8.911, 19.671], [2.63, 5.418, 21.971], [0.072, 10.384, 15.646], [9.308, 3.648, 19.472], [8.739, 6.01, 10.086], [9.214, 1.5, 15.265], [3.867, 2.243, 18.35], [7.164, 1.826, 14.433], [6.849, 7.224, 15.253], [5.518, 5.648, 16.158], [0.236, 5.229, 14.782], [5.64, 9.053, 15.933], [3.833, 7.176, 12.792], [2.377, 3.656, 17.694], [5.775, 1.79, 16.203], [1.61, 7.291, 16.0], [9.153, 5.66, 17.905], [2.994, 3.681, 12.766], [6.692, 3.548, 12.33], [7.536, 5.387, 11.703], [10.181, 1.766, 13.447]]}, "structure_after_r2SCAN": {"cell_angstrom": [10.5, 10.5, 29.0], "elements": "O O Si Si O O O O O Si O O O Si Si Si O O Si O Si O O Si O Si O Si O O O O O O O Si Si O Si O Si Si Si O O O Si Si O Si O O O O Si O O Si O O O O O O Si O O O O O Si O Hf O O O O Hf Hf Hf O O O O O Hf O Hf O Hf O O O O Hf Hf O O Hf O O O Hf Hf Hf O O O O Hf O O Hf O O Hf Hf O O O O O O O O Hf O Hf O O O O Hf O O O Hf Hf O Hf O O Hf O O O O Lu O O O Lu Sr Lu Sr Lu Lu O O O O Lu O", "tags": "0101110001010011111010110011101101100000001000010100000110111011010100112212122211112121211122221212111212221122211211221221111211121221222112121111111111111111111", "positions_angstrom": [[4.548, 9.423, 6.255], [9.837, 3.54, 9.297], [1.286, 8.733, 8.864], [0.579, 2.573, 9.718], [9.462, 3.269, 15.694], [4.03, 9.439, 11.483], [8.358, 1.677, 8.426], [8.595, 7.397, 7.719], [8.01, 4.345, 7.531], [4.594, 5.46, 10.042], [7.079, 8.586, 5.766], [10.617, 1.486, 10.785], [4.397, 6.359, 8.642], [4.321, 5.8, 7.146], [5.499, 9.809, 12.204], [0.22, 0.803, 12.236], [8.999, 8.608, 10.143], [5.039, 2.704, 14.1], [8.479, 6.921, 13.995], [0.946, 1.65, 8.408], [9.333, 7.271, 9.202], [2.76, 8.645, 8.177], [5.906, 1.417, 9.653], [3.783, 3.782, 13.974], [8.089, 6.135, 5.54], [7.242, 4.876, 6.186], [5.442, 0.9, 12.42], [4.462, 2.197, 9.684], [5.402, 8.924, 13.552], [6.336, 0.711, 5.284], [5.829, 5.994, 10.898], [3.227, 5.698, 10.924], [6.229, 2.314, 7.323], [7.087, 1.648, 17.821], [9.491, 10.176, 12.246], [0.662, 1.818, 6.797], [0.393, 9.435, 6.19], [3.767, 2.085, 8.258], [6.037, 2.273, 5.725], [2.039, 2.406, 6.221], [8.977, 3.139, 7.995], [6.831, 1.205, 8.324], [2.748, 10.421, 11.098], [0.237, 0.528, 5.891], [6.647, 10.227, 7.703], [4.456, 2.57, 5.585], [3.451, 2.866, 6.84], [8.462, 9.078, 11.588], [1.895, 8.942, 5.748], [2.212, 4.56, 11.564], [9.952, 2.892, 6.712], [6.951, 3.549, 5.214], [3.434, 4.455, 7.122], [9.718, 8.455, 5.596], [8.378, 7.651, 6.132], [1.29, 5.429, 12.519], [1.65, 3.613, 10.362], [3.227, 8.516, 6.603], [1.757, 0.188, 12.374], [8.356, 7.879, 12.696], [3.4, 1.313, 10.578], [3.613, 6.975, 6.276], [4.479, 5.247, 14.076], [4.669, 3.804, 9.91], [6.135, 9.835, 6.205], [8.281, 5.412, 13.488], [0.512, 7.299, 9.041], [6.903, 9.547, 11.416], [0.296, 9.447, 7.803], [5.799, 5.492, 6.58], [6.257, 2.175, 13.002], [1.691, 9.567, 10.189], [1.949, -0.011, 21.77], [5.784, 8.743, 21.29], [9.706, 7.013, 19.507], [0.581, -0.008, 23.242], [9.716, 8.559, 17.436], [9.786, 1.738, 22.87], [1.948, 6.989, 21.768], [9.786, 8.737, 22.872], [6.953, 7.007, 19.704], [7.597, -0.067, 15.954], [6.993, 8.649, 17.738], [1.72, 6.978, 19.597], [5.829, 6.992, 23.248], [8.363, 7.01, 18.064], [8.641, -0.012, 23.298], [5.608, 5.416, 19.094], [3.061, 1.739, 21.486], [0.396, 5.216, 19.097], [1.731, 3.515, 19.532], [4.265, 5.012, 17.638], [0.582, 6.992, 23.243], [8.641, 3.489, 23.297], [4.533, 8.737, 22.874], [7.198, 6.989, 21.775], [2.781, 3.581, 15.233], [0.534, 5.244, 21.285], [0.529, 8.41, 15.805], [8.309, 1.739, 21.486], [1.993, 8.798, 17.533], [9.765, -0.144, 19.35], [8.483, 3.482, 17.301], [1.949, 3.489, 21.769], [5.667, 8.726, 19.27], [8.64, 6.988, 23.299], [5.829, -0.009, 23.247], [8.31, 5.24, 21.485], [4.475, 10.351, 19.21], [5.706, 1.668, 19.216], [8.312, 8.738, 21.486], [5.83, 3.491, 23.249], [4.533, 5.238, 22.875], [9.909, 7.143, 14.744], [6.742, 3.574, 16.208], [4.534, 1.738, 22.875], [3.112, 0.162, 17.756], [9.523, 1.452, 17.411], [0.534, 8.743, 21.286], [5.783, 5.244, 21.291], [1.611, 5.377, 17.442], [0.581, 3.49, 23.241], [3.388, 3.49, 23.297], [4.414, 7.251, 18.916], [1.701, 1.568, 17.53], [8.272, -0.072, 17.917], [4.537, -0.161, 16.362], [7.198, -0.012, 21.775], [6.415, 3.562, 19.575], [6.903, 5.64, 17.644], [6.995, -0.034, 19.653], [3.389, -0.012, 23.297], [3.097, 6.85, 17.234], [0.534, 1.744, 21.284], [3.062, 8.739, 21.482], [1.788, -0.04, 19.601], [9.785, 5.239, 22.871], [7.197, 3.489, 21.775], [5.782, 1.744, 21.291], [10.841, 1.67, 19.061], [4.75, 7.233, 16.183], [3.388, 6.988, 23.296], [0.566, 8.693, 19.194], [3.061, 5.239, 21.484], [0.28, 10.115, 15.127], [9.704, 3.413, 19.098], [8.827, 6.013, 10.015], [9.325, 1.232, 14.971], [4.315, 2.058, 17.838], [7.304, 1.632, 14.101], [7.353, 7.162, 15.172], [5.972, 5.478, 15.612], [0.426, 4.758, 14.598], [6.001, 8.872, 15.575], [3.344, 7.214, 13.101], [2.735, 3.495, 17.382], [5.98, 1.617, 15.875], [2.15, 7.25, 15.41], [9.435, 5.381, 17.527], [3.094, 3.551, 12.532], [6.769, 3.233, 11.965], [7.619, 5.102, 11.448], [10.459, 1.892, 13.365]]}, "run_times": ["melt and quench of 2 cells with the learned potential PET-MAD, 64 runs (163 atoms): 2,035 to 5,457 s each on 4 vCPUs (AMD EPYC, Intel Xeon).", "r²SCAN relaxation, 127 runs (163 atoms): 138 to 1,285 s each on 16 vCPUs (AMD EPYC, Intel Xeon).", "HSE06 single point, 4 runs (163 atoms): 678 to 1,212 s each on 16 vCPUs (Intel Xeon)."]}